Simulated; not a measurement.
{"stack_from_the_bottom_up": "Ni2Al3(11-20) | 7 atomic planes of N-terminated TiN(111) | Ni2Al3(11-20)", "subject": "The electrical resistance and the adhesion of a thin crystalline layer between two conductors, as at the floor of a via in a chip's wiring.", "series": ["Conductors on both sides of 7 atomic planes of N-terminated TiN(111) (what changes is the conductor, and with it the match of the lattices)", "Liners between two crystals of Ni2Al3(11-20) (what changes is the liner, which is one sheet, a film of about 1 nm, or a few such films)"], "method": {"structure": "Plane-wave PAW r²SCAN in our DFT code, at 0 K, with a smooth cutoff centred on 510 eV and no spin–orbit coupling. The slab has 248 atoms and 104 Å², with vacuum beyond it and a dipole correction. Its crystals share one plane lattice, at which each bulk was relaxed along the normal. Each lead's outer planes keep that bulk's spacing, and the upper ones move as one block. The rest was relaxed with 8 k-points in the plane and 0.2 eV of Gaussian smearing, without spin.", "search": "The learned potentials PET-MAD-XS and PET-MAD proposed forms, in 1,800 relaxations and short anneals. Those varied each crystal's translation and twin, and the number of each lead's atoms at its face (by whole formula units), which come from or go to its bulk. The first, independent searches ended 0.14 and 0.26 J/m² over PET-MAD's lowest, and others went on from their forms, so a lower one may well exist. r²SCAN relaxed 5 forms, and the lowest that kept both leads' crystals whole is given. The faces, their terminations and orientation, and the repeat were chosen, and not searched. The interfaces were kept sharp, so mixing and reaction weren't tried.", "resistance": "Landauer transmission at zero bias between two semi-infinite perfect crystals, from plane-wave PAW DFT in our DFT code, in r²SCAN, PBEsol and LDA, all on one structure. The junction's potential comes from a slab of 428 atoms, with about 15 Å or more of each crystal, k-points that span 38 Å or more, a Gaussian smearing of 0.1 eV and no search for lower electronic states. Each crystal's potential comes from a bulk run of its own. The plane waves fade out smoothly around 510 eV in r²SCAN, 480 eV in PBEsol and 510 eV in LDA. The conductance per area, G, is averaged over the electrons' energies at 300 K, with the atoms at rest, and is summed over 62 inequivalent k-points in r²SCAN, on a fixed mesh of 20×6. With G₁ and G₂ the perfect crystals' ballistic conductances, the specific resistance is 1/G − (1/G₁ + 1/G₂)/2, a formula that takes the arriving electrons' directions to be randomised. G is both spins' sum, as if they mixed freely in the crystals. 1 fΩ m² is 10⁻¹⁵ Ω m².", "adhesion": "The work of adhesion parts two materials. A bare lead is left with a perfect, pure face, for which any atoms come from or go to its bulk, and a film stays on its other side. The stack has the same layers from both ends, so only its upper side was parted. Each half keeps the stack's plane lattice, and was shaken and relaxed by r²SCAN, with no search for reconstructions. The energies are single points with 18 k-points and 0.15 eV of smearing, extrapolated to none, each with a search for lower electronic states, which tries other magnetic orders in r²SCAN only. PBEsol and RPBE use r²SCAN's structures, scaled evenly to their own mean volume of the two leads."}, "checks_and_errors": {"resistance": "This method missed its lab check. On sharp joins of 27 pairs of elemental metals, the main method differed from the resistances measured in cold, mostly sputtered multilayers by a factor of 1.8 on average, with 16 too high, and several off by over threefold. A magnet counted by a quarter of the sum of its two spins' resistances. Without the 4 pairs that mix most in those samples the mean factor was 1.6. Where two pairs' measurements differ by over 75%, it ordered them rightly 83% of the time. Through a layer of h-BN it was many orders of magnitude under the one measurement, whose transferred sheet may not have been in clean contact. We found no usable measurement for a conducting liner, a residue or a compound's join. As a second code, SIESTA with TBtrans repeated 88 of our smaller junctions in PBEsol, on the same structures and by the same formula. Of those, 53 had a liner or residue, and 81 were drawn at random. It gave no result on 2 more. It hadn't finished 2 more. Our DFT code's whole resistance differed from SIESTA's by a median 1.9%, and by at most 17%.", "adhesion": "Works of adhesion missed our lab check, on 12 similar pairs, nearly all with Cu. Clean cells at 0 K differed from the measurements, most of which were made hot, by 99% of their size on average (10 too high).", "our_tests_of_these_stacks": "In 12 stacks, longer leads with refined k-points moved the resistance by under 4%, but by 9% through graphene. In eight, denser k-points moved the work by under 1%. Relaxing 4 Å more of each lead moved the work by up to 3%, and the resistance by up to 4% in six joins and by 5, 9 and 21% through three crystalline films. In 11 such stacks drawn at random, a search of twice the effort from another seed found a form over 0.01 J/m² lower once, by 0.08 J/m². The match matters more: Mo(001) | TiN(001) | Mo(001) had about three times the resistance and twice the adhesion with Mo[100] along TiN[110], atom for atom, as with their cube axes aligned, at 8:9 cells. ", "limits": "The film has no vacancies or grain boundaries, and its atoms are at rest, so it lacks a real film's own resistivity, and its resistance needn't rise with its thickness. A real liner is often amorphous, off its formula or oxidised. A small repeat has no widely spaced misfit dislocations, and fixes the crystals' orientation and strain."}, "layers_in_r²SCAN": {"lower Ni2Al3": {"crystal": "D513", "surface_cells": 3, "principal_strains_in_the_plane_percent": [2.2, 0.2], "strain_along_the_normal_percent": -0.6}, "TiN": {"crystal": "rock salt", "surface_cells": 14, "principal_strains_in_the_plane_percent": [-0.4, -4.1], "height_from_its_lowest_atom_to_its_highest_A": 7.72, "mean_and_largest_distance_of_an_atom_from_its_crystal's_site_A": [0.06, 0.17], "least_angle_between_its_closest_rows_of_metal_atoms_and_those_of_the_crystal_below_deg": 17}, "upper Ni2Al3": {"crystal": "D513", "surface_cells": 3, "principal_strains_in_the_plane_percent": [2.2, 0.2], "strain_along_the_normal_percent": -0.6, "least_angle_between_its_closest_rows_of_metal_atoms_and_those_of_the_crystal_below_deg": 17}, "atoms_added_to_the_lower_and_the_upper_lead's_perfect_face": [0, 0]}, "resistance": {"by_method": {"r²SCAN": {"specific_resistance_fOhm_m2": 6.7, "conductance_per_fOhm_m2": 0.1177, "perfect_crystal's_ballistic_conductance_per_fOhm_m2": 0.555, "percent_of_channels_reflected": 78.8, "specific_resistance_by_spin_fOhm_m2": {"up": 13.4, "down": 13.6}, "change_in_the_resistance_on_every_other_k_point_percent": 3.0}, "PBEsol": {"specific_resistance_fOhm_m2": 5.87, "conductance_per_fOhm_m2": 0.1318, "perfect_crystal's_ballistic_conductance_per_fOhm_m2": 0.582, "percent_of_channels_reflected": 77.3, "specific_resistance_by_spin_fOhm_m2": {"up": 11.8, "down": 11.8}, "change_in_the_resistance_on_every_other_k_point_percent": 2.4}, "LDA": {"specific_resistance_fOhm_m2": 5.77, "conductance_per_fOhm_m2": 0.1337, "perfect_crystal's_ballistic_conductance_per_fOhm_m2": 0.584, "percent_of_channels_reflected": 77.1, "specific_resistance_by_spin_fOhm_m2": {"up": 11.6, "down": 11.6}, "change_in_the_resistance_on_every_other_k_point_percent": 3.2}}, "range_across_methods_as_percent_of_their_mean": 15.2, "what_it_adds_to_a_via_of_10_by_10_nm_in_r²SCAN_ohm": 67.0, "spin": "r²SCAN's resistance is with spin, and with moments of up to 0.3 μB at or near the film. Without spin the same structure has 6.46 fΩ m² (4% less). PBEsol and LDA lost those moments, which may be an artefact of r²SCAN, so the value without spin is the one to compare across methods.", "r²SCAN_without_spin": {"specific_resistance_fOhm_m2": 6.46, "conductance_per_fOhm_m2": 0.121, "perfect_crystal's_ballistic_conductance_per_fOhm_m2": 0.555, "percent_of_channels_reflected": 78.2, "change_in_the_resistance_on_every_other_k_point_percent": 3.3}}, "adhesion": {"TiN | upper Ni2Al3": {"work_of_adhesion_J_m2": {"r²SCAN": 3.47, "PBEsol": 3.94, "RPBE": 2.6}, "work_functions_of_the_parted_faces_in_r²SCAN_eV": {"lower half": 7.23, "upper half": 4.78}}}, "other_low_forms": [{"r²SCAN_energy_over_the_given_form_J_m2": 0.019, "r²SCAN_specific_resistance_fOhm_m2": 6.99, "spin": "Unlike the given form's, its transmission has no moments."}], "with_copper_for_comparison": {"Cu(111) | 7 atomic planes of N-terminated TiN(111) | Cu(111)": {"specific_resistance_fOhm_m2": {"r²SCAN": 2.62, "PBEsol": 2.2, "LAK": 2.89}, "work_of_adhesion_J_m2": {"r²SCAN": 1.85, "PBEsol": 2.19, "RPBE": 0.94}}}, "bonds_and_charges_in_r²SCAN": {"lower Ni2Al3 | TiN": {"spacing_of_the_two_first_layers_A": 1.12, "their_ranges_of_heights_A": [0.4, 0.2], "pairs_of_the_two_materials": {"Al-N": {"shortest_A": 1.9, "within_2.3_A": {"per_nm2": 26.0, "mean_A": 1.95}}, "Al-Ti": {"shortest_A": 2.81, "within_3.19_A": {"per_nm2": 26.0, "mean_A": 2.88}}, "Ni-N": {"shortest_A": 1.89, "within_2.41_A": {"per_nm2": 6.7, "mean_A": 2.12}}, "Ni-Ti": {"shortest_A": 2.71, "within_3.3_A": {"per_nm2": 5.8, "mean_A": 2.98}}}, "atoms_at_the_interface": {"lower Ni2Al3": {"Al": {"atoms": 9, "mean_bader_charge_e": 2.21, "mean_hirshfeld_moment_muB": 0.0}, "Ni": {"atoms": 3, "mean_bader_charge_e": -0.4, "mean_hirshfeld_moment_muB": 0.11}}, "TiN": {"N": {"atoms": 14, "mean_bader_charge_e": -2.04, "mean_hirshfeld_moment_muB": 0.0}}}}, "TiN | upper Ni2Al3": {"spacing_of_the_two_first_layers_A": 1.12, "their_ranges_of_heights_A": [0.2, 0.41], "pairs_of_the_two_materials": {"N-Al": {"shortest_A": 1.9, "within_2.3_A": {"per_nm2": 26.0, "mean_A": 1.95}}, "N-Ni": {"shortest_A": 1.89, "within_2.41_A": {"per_nm2": 6.7, "mean_A": 2.12}}, "Ti-Al": {"shortest_A": 2.81, "within_3.19_A": {"per_nm2": 26.0, "mean_A": 2.88}}, "Ti-Ni": {"shortest_A": 2.72, "within_3.3_A": {"per_nm2": 5.8, "mean_A": 2.98}}}, "atoms_at_the_interface": {"TiN": {"N": {"atoms": 14, "mean_bader_charge_e": -2.04, "mean_hirshfeld_moment_muB": 0.0}}, "upper Ni2Al3": {"Al": {"atoms": 9, "mean_bader_charge_e": 2.21, "mean_hirshfeld_moment_muB": 0.0}, "Ni": {"atoms": 3, "mean_bader_charge_e": -0.4, "mean_hirshfeld_moment_muB": 0.11}}}}, "the leads' deeper relaxed planes": {"lower Ni2Al3": {"Ni": {"atoms": 15, "mean_bader_charge_e": -2.31, "mean_hirshfeld_moment_muB": 0.01}, "Al": {"atoms": 18, "mean_bader_charge_e": 1.76, "mean_hirshfeld_moment_muB": 0.0}}, "upper Ni2Al3": {"Ni": {"atoms": 15, "mean_bader_charge_e": -2.31, "mean_hirshfeld_moment_muB": 0.01}, "Al": {"atoms": 18, "mean_bader_charge_e": 1.76, "mean_hirshfeld_moment_muB": 0.0}}}, "net_bader_charge_e_per_nm2": {"lower Ni2Al3": 14.8, "TiN": -29.6, "upper Ni2Al3": 14.8}}, "notes": ["In PBEsol and LDA: some or all of the moments that the run started with faded.", "The largest moment between the leads is 0.3 μB in r²SCAN, 0.0 μB in PBEsol and 0.0 μB in LDA.", "r²SCAN found moments of up to 0.3 μB in the stack and 0.3 μB in the lower half, counting the slab's far faces. The other methods' single points lost them, so those moments may be an artefact of r²SCAN."], "structure": {"about": "The relaxed slab. Its first 30 atoms and its next 30 are perfect crystal, which the lower and the upper lead continue.", "cell_A": [[4.9723, 0.0, 0.0], [0.0, 20.859, 0.0], [0.0, 0.0, 40.0]], "atoms_A": [["Ni", 4.261, 2.761, 8.49], ["Ni", 4.261, 9.714, 8.49], ["Ni", 4.261, 16.667, 8.49], ["Ni", 2.803, 5.082, 8.49], ["Ni", 2.803, 12.035, 8.49], ["Ni", 2.803, 18.988, 8.49], ["Al", 1.789, 2.766, 8.49], ["Al", 1.789, 9.719, 8.49], ["Al", 1.789, 16.672, 8.49], ["Al", 0.303, 5.076, 8.49], ["Al", 0.303, 12.029, 8.49], ["Al", 0.303, 18.982, 8.49], ["Al", 3.532, 0.445, 8.49], ["Al", 3.532, 7.398, 8.49], ["Al", 3.532, 14.351, 8.49], ["Ni", 4.261, 20.143, 6.5], ["Ni", 4.261, 6.237, 6.5], ["Ni", 4.261, 13.19, 6.5], ["Ni", 2.803, 1.605, 6.5], ["Ni", 2.803, 8.558, 6.5], ["Ni", 2.803, 15.511, 6.5], ["Al", 1.789, 20.149, 6.5], ["Al", 1.789, 6.243, 6.5], ["Al", 1.789, 13.196, 6.5], ["Al", 0.303, 1.6, 6.5], ["Al", 0.303, 8.553, 6.5], ["Al", 0.303, 15.506, 6.5], ["Al", 3.532, 17.827, 6.5], ["Al", 3.532, 3.921, 6.5], ["Al", 3.532, 10.874, 6.5], ["Al", 1.218, 3.347, 30.405], ["Al", 1.218, 10.3, 30.405], ["Al", 1.218, 17.253, 30.405], ["Al", 2.961, 7.979, 30.405], ["Al", 2.961, 14.932, 30.405], ["Al", 2.961, 1.026, 30.405], ["Al", 4.447, 5.669, 30.405], ["Al", 4.447, 12.622, 30.405], ["Al", 4.447, 19.575, 30.405], ["Ni", 0.489, 7.984, 30.405], ["Ni", 0.489, 14.937, 30.405], ["Ni", 0.489, 1.031, 30.405], ["Ni", 1.947, 5.663, 30.405], ["Ni", 1.947, 12.616, 30.405], ["Ni", 1.947, 19.569, 30.405], ["Al", 1.218, 6.824, 32.395], ["Al", 1.218, 13.777, 32.395], ["Al", 1.218, 20.73, 32.395], ["Al", 2.961, 11.455, 32.395], ["Al", 2.961, 18.408, 32.395], ["Al", 2.961, 4.502, 32.395], ["Al", 4.447, 9.145, 32.395], ["Al", 4.447, 16.098, 32.395], ["Al", 4.447, 2.192, 32.395], ["Ni", 0.489, 11.461, 32.395], ["Ni", 0.489, 18.414, 32.395], ["Ni", 0.489, 4.508, 32.395], ["Ni", 1.947, 9.14, 32.395], ["Ni", 1.947, 16.093, 32.395], ["Ni", 1.947, 2.187, 32.395], ["N", 3.681, 20.44, 15.732], ["N", 1.098, 1.139, 15.715], ["N", 3.657, 2.686, 15.732], ["N", 1.169, 4.023, 15.729], ["N", 3.545, 5.576, 15.774], ["N", 1.094, 7.199, 15.776], ["N", 3.699, 8.72, 15.72], ["N", 1.237, 10.019, 15.669], ["N", 3.572, 11.613, 15.784], ["N", 1.182, 13.168, 15.775], ["N", 3.685, 14.47, 15.729], ["N", 1.106, 16.055, 15.721], ["N", 3.662, 17.608, 15.771], ["N", 1.153, 19.006, 15.586], ["Ti", 4.511, 19.036, 17.09], ["Ti", 2.002, 20.528, 17.001], ["Ti", 4.413, 1.133, 17.001], ["Ti", 2.004, 2.609, 17.012], ["Ti", 4.457, 4.179, 16.945], ["Ti", 1.886, 5.658, 16.899], ["Ti", 4.384, 7.077, 16.819], ["Ti", 2.015, 8.589, 16.937], ["Ti", 4.509, 10.129, 16.987], ["Ti", 1.918, 11.563, 16.979], ["Ti", 4.49, 13.02, 16.963], ["Ti", 2.015, 14.606, 17.025], ["Ti", 4.411, 16.04, 17.032], ["Ti", 2.004, 17.521, 17.01], ["N", 0.335, 20.523, 18.232], ["N", 2.8, 1.145, 18.225], ["N", 0.292, 2.645, 18.194], ["N", 2.767, 4.133, 18.185], ["N", 0.27, 5.632, 18.165], ["N", 2.78, 7.106, 18.155], ["N", 0.301, 8.605, 18.169], ["N", 2.801, 10.103, 18.193], ["N", 0.309, 11.596, 18.212], ["N", 2.794, 13.075, 18.208], ["N", 0.311, 14.567, 18.222], ["N", 2.802, 16.069, 18.249], ["N", 0.335, 17.533, 18.241], ["N", 2.812, 19.023, 18.233], ["Ti", 1.154, 19.036, 19.522], ["Ti", 3.625, 20.54, 19.429], ["Ti", 1.136, 1.146, 19.424], ["Ti", 3.602, 2.655, 19.471], ["Ti", 1.113, 4.121, 19.465], ["Ti", 3.585, 5.625, 19.373], ["Ti", 1.104, 7.135, 19.412], ["Ti", 3.58, 8.591, 19.436], ["Ti", 1.128, 10.099, 19.426], ["Ti", 3.637, 11.598, 19.435], ["Ti", 1.103, 13.062, 19.46], ["Ti", 3.612, 14.561, 19.47], ["Ti", 1.159, 16.07, 19.459], ["Ti", 3.635, 17.525, 19.482], ["N", 1.971, 20.528, 20.71], ["N", 4.446, 1.157, 20.7], ["N", 1.939, 2.657, 20.67], ["N", 4.403, 4.137, 20.663], ["N", 1.927, 5.638, 20.662], ["N", 4.404, 7.127, 20.654], ["N", 1.937, 8.592, 20.646], ["N", 4.429, 10.093, 20.673], ["N", 1.945, 11.585, 20.688], ["N", 4.431, 13.065, 20.684], ["N", 1.938, 14.558, 20.703], ["N", 4.438, 16.056, 20.726], ["N", 1.959, 17.555, 20.74], ["N", 4.468, 19.029, 20.729], ["Ti", 2.852, 19.003, 21.996], ["Ti", 0.281, 20.482, 21.949], ["Ti", 2.734, 1.192, 21.884], ["Ti", 0.325, 2.669, 21.894], ["Ti", 2.737, 4.133, 21.894], ["Ti", 0.227, 5.625, 21.805], ["Ti", 2.735, 7.139, 21.885], ["Ti", 0.329, 8.62, 21.863], ["Ti", 2.724, 10.055, 21.87], ["Ti", 0.25, 11.64, 21.932], ["Ti", 2.822, 13.097, 21.916], ["Ti", 0.231, 14.532, 21.908], ["Ti", 2.724, 16.073, 21.958], ["Ti", 0.356, 17.584, 22.076], ["N", 3.569, 20.636, 23.166], ["N", 1.082, 1.116, 23.163], ["N", 3.641, 2.662, 23.18], ["N", 1.057, 4.221, 23.163], ["N", 3.585, 5.654, 23.308], ["N", 1.077, 7.053, 23.124], ["N", 3.634, 8.605, 23.174], ["N", 1.055, 10.189, 23.168], ["N", 3.558, 11.492, 23.12], ["N", 1.168, 13.048, 23.111], ["N", 3.503, 14.642, 23.227], ["N", 1.041, 15.941, 23.174], ["N", 3.646, 17.461, 23.12], ["N", 1.192, 19.086, 23.117], ["Al", 1.809, 14.467, 24.227], ["Al", 4.422, 1.165, 24.197], ["Al", 4.48, 7.226, 24.198], ["Al", 1.92, 20.489, 24.247], ["Al", 1.881, 5.652, 24.21], ["Al", 1.998, 11.638, 24.187], ["Al", 4.419, 16.053, 24.274], ["Al", 4.408, 4.093, 24.207], ["Al", 4.389, 10.082, 24.205], ["Ni", 2.763, 18.222, 24.602], ["Ni", 3.626, 3.354, 26.382], ["Ni", 1.956, 8.851, 24.408], ["Ni", 3.893, 17.083, 26.454], ["Ni", 2.101, 2.217, 24.516], ["Ni", 3.639, 10.315, 26.446], ["Al", 1.373, 17.255, 26.323], ["Al", 1.146, 3.366, 26.4], ["Al", 1.171, 10.273, 26.385], ["Al", 2.932, 0.97, 26.532], ["Al", 2.864, 7.922, 26.445], ["Al", 3.045, 14.81, 26.644], ["Al", 4.416, 19.518, 26.292], ["Al", 4.447, 5.707, 26.573], ["Al", 4.526, 12.609, 26.365], ["Ni", 0.449, 1.028, 26.321], ["Ni", 0.371, 7.985, 26.316], ["Ni", 0.552, 14.947, 26.354], ["Ni", 1.921, 19.621, 26.452], ["Ni", 1.968, 5.621, 26.527], ["Ni", 2.003, 12.627, 26.354], ["Al", 1.166, 20.73, 28.411], ["Al", 1.211, 6.853, 28.418], ["Al", 1.182, 13.766, 28.408], ["Al", 2.929, 4.509, 28.502], ["Al", 2.935, 11.523, 28.446], ["Al", 2.955, 18.453, 28.424], ["Al", 4.475, 2.181, 28.454], ["Al", 4.461, 9.108, 28.434], ["Al", 4.525, 16.09, 28.52], ["Ni", 0.452, 4.492, 28.425], ["Ni", 0.467, 11.438, 28.394], ["Ni", 0.472, 18.384, 28.346], ["Ni", 1.97, 2.208, 28.391], ["Ni", 1.97, 9.178, 28.39], ["Ni", 2.017, 16.111, 28.397], ["Al", 2.932, 10.194, 14.668], ["Al", 0.318, 2.635, 14.698], ["Al", 0.259, 17.434, 14.697], ["Al", 2.818, 4.166, 14.648], ["Al", 2.857, 19.009, 14.685], ["Al", 2.741, 13.022, 14.708], ["Al", 0.323, 8.606, 14.621], ["Al", 0.331, 20.567, 14.688], ["Al", 0.352, 14.579, 14.69], ["Ni", 2.0, 6.44, 14.303], ["Ni", 1.121, 0.44, 12.513], ["Ni", 2.789, 15.806, 14.487], ["Ni", 0.861, 7.568, 12.444], ["Ni", 2.642, 1.577, 14.381], ["Ni", 1.109, 14.338, 12.451], ["Al", 3.38, 7.399, 12.571], ["Al", 3.6, 0.429, 12.495], ["Al", 3.577, 14.38, 12.509], ["Al", 1.815, 2.824, 12.364], ["Al", 1.883, 16.732, 12.45], ["Al", 1.704, 9.843, 12.25], ["Al", 0.332, 5.135, 12.604], ["Al", 0.302, 18.947, 12.323], ["Al", 0.222, 12.044, 12.531], ["Ni", 4.298, 2.767, 12.573], ["Ni", 4.377, 16.669, 12.578], ["Ni", 4.198, 9.707, 12.541], ["Ni", 2.827, 5.034, 12.444], ["Ni", 2.782, 19.032, 12.368], ["Ni", 2.745, 12.026, 12.543], ["Al", 3.582, 3.923, 10.485], ["Al", 3.538, 17.799, 10.476], ["Al", 3.568, 10.886, 10.487], ["Al", 1.82, 20.143, 10.393], ["Al", 1.814, 13.13, 10.45], ["Al", 1.795, 6.2, 10.471], ["Al", 0.274, 1.613, 10.441], ["Al", 0.288, 15.544, 10.461], ["Al", 0.224, 8.562, 10.376], ["Ni", 4.298, 20.16, 10.471], ["Ni", 4.283, 13.214, 10.502], ["Ni", 4.278, 6.268, 10.55], ["Ni", 2.779, 1.586, 10.505], ["Ni", 2.779, 15.474, 10.505], ["Ni", 2.733, 8.541, 10.498]]}, "run_times": ["r²SCAN relaxation of a bulk crystal, in our DFT code (5 atoms): 24 s on 16 vCPUs (AMD EPYC).", "r²SCAN relaxation of a bulk crystal, in our DFT code (2 atoms): 5 s on 8 vCPUs (AMD EPYC).", "r²SCAN relaxation of the bulk crystals on their common plane lattice, in our DFT code (5 atoms): 185 s on 16 vCPUs (AMD EPYC).", "search for the stack's forms with the learned potentials PET-MAD-XS and PET-MAD, 6 runs (248 atoms): 1,508 to 4,830 s each on 16 vCPUs (AMD EPYC, Intel Xeon).", "r²SCAN relaxation of the stack, in our DFT code, 5 runs (248 atoms): 39 to 72 s each on one H100.", "r²SCAN single point, in our DFT code, 3 runs (173 to 248 atoms): 126 to 205 s each on one H100.", "r²SCAN relaxation of one of the parted halves, in our DFT code (173 atoms): 25 s on one H100.", "PBEsol relaxation of a bulk crystal, in our DFT code (5 atoms): 54 s on 16 vCPUs (Intel Xeon).", "PBEsol single point, in our DFT code, 2 runs (173 to 248 atoms): 32 to 48 s each on one H100.", "RPBE relaxation of a bulk crystal, in our DFT code (5 atoms): 22 s on 16 vCPUs (AMD EPYC).", "RPBE single point, in our DFT code, 2 runs (173 to 248 atoms): 39 to 58 s each on one H100.", "r²SCAN relaxation of one of the parted halves, in our DFT code (75 atoms): 115 s on 16 vCPUs (AMD EPYC).", "r²SCAN single point, in our DFT code (75 atoms): 1,679 s on 16 vCPUs (Intel Xeon).", "PBEsol single point, in our DFT code (75 atoms): 787 s on 16 vCPUs (Intel Xeon).", "RPBE single point, in our DFT code (75 atoms): 569 s on 16 vCPUs (Intel Xeon).", "r²SCAN transmission in our DFT code, 3 runs (428 atoms): 216 to 610 s each on one H100.", "transmission in our DFT code, with no result as it ran out of memory, 2 runs: 96 to 101 s each on one H100.", "PBEsol transmission in our DFT code, in which at least one calculation stopped for want of memory: 26 s on 32 vCPUs (Intel Xeon).", "PBEsol transmission in our DFT code (428 atoms): 455 s on one H100.", "LDA transmission in our DFT code, in which at least one calculation stopped for want of memory: 5 s on 32 vCPUs (Intel Xeon).", "LDA transmission in our DFT code (428 atoms): 461 s on one H100."]}